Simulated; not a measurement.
{"formula": "CsNa2NbO4", "space_group": "I-42m", "property": "refractive index and optical absorption", "method": {"name": "r²SCAN by independent particles, moved to HSE06's gap, without excitons, local fields, phonons or spin–orbit coupling", "program": "dft", "known_error": "In our tests on 54 crystals with direct gaps over 1.2 eV, it missed the refractive index measured below the gap by 3% on average, while Abbe numbers were about a quarter too high, and absorption near the edge was often only half the measured."}, "notes": ["The onsets share the error of HSE06's gap. In our tests on 35 oxides of early transition metals to which it gave over 4 eV, HSE06's gap was always wider than the measured one, mostly an edge of absorption, by 1.0 eV on average.", "The remaining notes are on the crystal's structure and ground state.", "In a wide-gap oxide of Ti, V, Nb, Ta, Mo or W, the gap in r²SCAN is typically 0 to 15% below the measured edge of absorption, by our tests."], "values": {"refractive_index_at_long_wavelengths": 1.74, "electronic_permittivity": 3.01, "refractive_index_at_589_nm": 1.76, "refractive_index_at_589_nm_by_polarisation": {"across c": 1.76, "along c": 1.77}, "birefringence_at_long_wavelengths": 0.013, "birefringence_at_589_nm": 0.013, "abbe_number": 40, "onset_of_direct_absorption_at_1_per_μm_eV": 6.09, "onset_above_band_gap_eV": 0.63, "onset_of_direct_absorption_at_10_per_μm_eV": 6.7, "direct_absorption_at_589_nm_per_μm": 0, "efficiency_of_an_ideal_solar_cell_0.5_μm_thick_by_direct_absorption_percent": 0.0}, "structure": {"cell": {"a": 6.006, "c": 7.944}, "sites": [["Cs", "2a", 0, 0, 0], ["Na", "4d", 0, 0.5, 0.25], ["Nb", "2b", 0, 0, 0.5], ["O", "8i", 0.1768, 0.1768, 0.3624]], "relaxed_in": "r²SCAN", "starting_structure": "a calculated one from the Alexandria database"}, "ground_state": {"method": "r²SCAN", "program": "dft", "energy_above_hull_meV_per_atom": 44, "magnetic_order": "none"}, "notes_on_the_results": {"notes": ["Every transition is moved up by 0.94 eV, which makes the least direct gap 5.47 eV, as in HSE06. That is also its band gap, to within 0.02 eV.", "The transition across r²SCAN's least direct gap, at Γ, is weak: its Kane energy 2|p|²/m is 0.03 eV, as a mean over polarisations (0.04 across c and 0.00 along c). That is summed over the 2 transitions within about 0.03 eV of the lowest. The first transition at that point whose mean Kane energy is 1 eV or more lies 1.69 eV higher.", "Direct absorption that is under 1 per μm, but can still matter in a thick piece, begins at the least direct gap of 5.47 eV.", "Some polarisation reaches 1 per μm at 6.01 eV, and at 6.24 eV all of them do, a spread of 0.24 eV. By axis, it is first reached at 6.24 eV across c and 6.01 eV along c.", "Up to 12 eV, the mean ε₂, smoothed by 0.1 eV, has peaks of 5.2 at 7.2 eV, 5.4 at 8.9 eV and 4.1 at 9.7 eV."]}, "run_times": {"this_property": ["HSE06 single point with band energies (8 atoms, 45 k-points, bands at 4 k-points): 14 s on 16 vCPUs (Intel Xeon).", "r²SCAN single point with independent-particle optics (8 atoms, 5×5×5 k-mesh, 67 bands, k·p interpolation between the k-points): 18 s on 4 vCPUs (AMD EPYC).", "r²SCAN single point with independent-particle optics (8 atoms, 5×5×5 k-mesh, 1 k-point for the optics, 23 empty bands): 8 s on 4 vCPUs (AMD EPYC).", "Together these used 5.5 vCPU-minutes."]}}